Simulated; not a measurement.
{"formula": "SrSnTeSe", "space_group": "Pmm2", "property": "band gap under pressure", "method": {"name": "r²SCAN+rVV10, from cells of slightly less and more volume with the shape and atoms relaxed, at 0 K", "program": "dft", "known_error": "In our tests of r²SCAN on nine mostly stiff crystals without moments, the gap's dE/d ln V was on average 1.0 eV from the measured one and its dE/dP 7 meV per GPa, though a soft crystal's error per GPa can be many times that."}, "notes": ["The slopes leave out spin–orbit coupling, which can change them.", "The remaining notes are on the crystal's structure and ground state.", "Without spin–orbit coupling, a narrow gap in r²SCAN+rVV10 of a compound of Sb, Te, Hg or Tl can be too wide as well as too narrow.", "With spin–orbit coupling a gap in r²SCAN+rVV10 is usually too narrow, so it needn't be nearer the real one than the gap without."], "values": {"gap_slope_with_pressure_meV_per_GPa": -56.3, "gap_slope_with_log_volume_eV": 2.0, "least_direct_gap_slope_with_log_volume_eV": 2.04, "hydrostatic_bulk_modulus_GPa": 35.4}, "structure": {"cell": {"a": 4.448, "b": 6.304, "c": 4.709}, "sites": [["Sr", "1a", 0, 0, 0], ["Sn", "1d", 0.5, 0.5, 0.4305], ["Te", "1c", 0.5, 0, 0.4968], ["Se", "1b", 0, 0.5, 0.0512]], "relaxed_in": "r²SCAN+rVV10", "starting_structure": "a calculated one from the Alexandria database"}, "ground_state": {"method": "r²SCAN+rVV10", "program": "dft", "energy_above_hull_meV_per_atom": 112, "band_gap_eV": 0.52, "band_gap_with_spin_orbit_eV": 0.4, "magnetic_order": "none"}, "notes_on_the_results": {"notes": ["With 2% less and more volume (steps of 0.02 in ln V), and the shape and atoms relaxed, the pressure changes by +0.74 and −0.68 GPa, which is a bulk modulus of 35.4 GPa. Each 1% of volume changes a by 0.26%, b by 0.27% and c by 0.47%.", "The r²SCAN+rVV10 gap changes by −41 meV when squeezed and by +39 meV when stretched, so dE/d ln V is 2.00 eV and dE/dP is −56.3 meV per GPa.", "The least direct gap changes by −43 meV when squeezed and by +38 meV when stretched, so its dE/d ln V is 2.04 eV and its dE/dP is −57.4 meV per GPa."]}, "run_times": {"this_property": ["r²SCAN+rVV10 relaxation in a fixed cell, 6 runs (4 atoms, 280 k-points): from 12 s (1 step) to 21 s (3 steps) on 4 vCPUs (AMD EPYC), summing to 1.7 min.", "r²SCAN+rVV10 single point with band energies, 3 runs (4 atoms): from 8 s (180 k-points, bands at 55 k-points) to 10 s (200 k-points, bands at 69 k-points) on 4 vCPUs (AMD EPYC), summing to 27 s.", "Together these used 8.7 vCPU-minutes."]}}